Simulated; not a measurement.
{"formula": "BaSrMn2O5", "space_group": "P4/mmm", "property": "refractive index and optical absorption", "method": {"name": "r²SCAN+U by independent particles, moved to HSE06's gap, without excitons, local fields, phonons or spin–orbit coupling", "program": "dft", "known_error": "We have no test on magnets, and in our tests on 54 other crystals with direct gaps over 1.2 eV, it missed the refractive index measured below the gap by 3% on average."}, "notes": ["In a magnet one shift for all transitions is crude, and those within an ion's own shell, which colour many such crystals, are missing.", "The onsets share the error of HSE06's gap. In our tests on 44 magnetic insulators of 3d metals, HSE06 missed the measured gap, mostly an edge of absorption, by 0.7 eV on average, and was usually too wide.", "The remaining notes are on the crystal's structure and ground state.", "In our tests on oxides, the gap in r²SCAN with a U missed measured ones by 0.5 eV on average, and was about as often too wide as too narrow.", "r²SCAN+U can choose the wrong magnetic order, or give one to a crystal that really has none."], "structure": {"cell": {"a": 3.866, "c": 7.925}, "sites": [["Ba", "1a", 0, 0, 0], ["Sr", "1b", 0, 0, 0.5], ["Mn", "2h", 0.5, 0.5, 0.2542], ["O", "1c", 0.5, 0.5, 0], ["O", "4i", 0, 0.5, 0.2871]], "relaxed_in": "r²SCAN+U (U = 1.7 eV on Mn)", "starting_structure": "a calculated one from the Alexandria database"}, "values": {"refractive_index_at_long_wavelengths": 2.16, "electronic_permittivity": 4.68, "refractive_index_at_589_nm": 2.26, "refractive_index_at_589_nm_by_polarisation": {"across c": 2.32, "along c": 2.13}, "birefringence_at_long_wavelengths": 0.147, "birefringence_at_589_nm": 0.185, "abbe_number": 14, "onset_of_direct_absorption_at_1_per_μm_eV": 3.14, "onset_above_band_gap_eV": 0.28, "onset_of_direct_absorption_at_10_per_μm_eV": 3.59, "direct_absorption_at_589_nm_per_μm": 0, "efficiency_of_an_ideal_solar_cell_0.5_μm_thick_by_direct_absorption_percent": 3.0}, "ground_state": {"method": "r²SCAN+U", "program": "dft", "energy_above_hull_meV_per_atom": 29, "magnetic_order": "antiferromagnetic"}, "notes_on_the_results": {"notes": ["Every transition is moved up by 1.40 eV, which makes the least direct gap 3.00 eV, as in HSE06. The band gap in HSE06 is 2.86 eV, and without phonons nothing is absorbed between the two.", "The transition across r²SCAN+U's least direct gap is forbidden or nearly so: its Kane energy 2|p|²/m is under 0.01 eV. The first transition at that point whose mean Kane energy is 1 eV or more lies 0.86 eV higher.", "The polarisations' onsets lie close together: their spread, from where one reaches 1 per μm to where all do, is 0.01 eV.", "Up to 10 eV, the mean ε₂, smoothed by 0.1 eV, has a peak of 8.2 at 6.5 eV.", "Sunlight (AM1.5G) offers 2.7 mA/cm² above the band gap of 2.86 eV, of which a film 500 nm thick on a mirror, with no reflection at its front, absorbs 1.3 by direct transitions. With only the radiative loss of a perfect absorber with that gap, a film's efficiency would be 3.0%."]}, "run_times": {"this_property": ["HSE06 single point with band energies (18 atoms, 32 k-points, bands at 1 k-point, spin-polarised): 30 s on 16 vCPUs (AMD EPYC).", "r²SCAN+U single point with independent-particle optics (18 atoms, 192 k-points, 48-point k-mesh for the optics, 173 bands, k·p interpolation between the k-points, spin-polarised): 63 s on 16 vCPUs (AMD EPYC).", "r²SCAN+U single point with independent-particle optics (18 atoms, 192 k-points, 1 k-point for the optics, 66 empty bands, spin-polarised): 17 s on 16 vCPUs (AMD EPYC).", "Together these used 29 vCPU-minutes."]}}